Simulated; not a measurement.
{"formula": "C6H13NO3", "space_group": "P-1", "property": "effective masses", "method": {"name": "r²SCAN+rVV10 without spin–orbit coupling or phonons, as the bare bands' conductivity masses, averaged over each edge's carriers at 300 K", "program": "The DFT code and BoltzTraP2 26.3.1"}, "notes": ["A carrier's mass is the harmonic mean over directions.", "The distance to the next band is the least at one k-point, among the states within 0.1 eV of the edge.", "Values are capped at 50 mₑ. A heavier mass is only rough, and the interpolation's noise can make it far too light.", "Coordinates of k are in the reciprocal axes of the conventional cell.", "The remaining notes are on the crystal's structure and ground state.", "In a crystal of molecules, the gap in r²SCAN+rVV10 was typically 35 to 45% narrower than by G₀W₀ in our tests."], "structure": {"cell": {"a": 5.772, "b": 7.042, "c": 9.478, "alpha": 83.72, "beta": 73.62, "gamma": 78.96}, "sites": [["C", "2i", -0.0091, 0.2616, 0.4235], ["C", "2i", 0.1705, 0.3937, 0.3412], ["C", "2i", 0.2064, 0.1847, 1.0043], ["C", "2i", 0.2638, 0.0363, 0.7852], ["C", "2i", 0.3605, 0.3353, 0.9255], ["C", "2i", 0.4257, 0.1773, 0.697], ["H", "2i", 0.0116, 0.2369, 1.0114], ["H", "2i", 0.0115, 0.7542, 0.4603], ["H", "2i", 0.0539, 0.1177, 0.3799], ["H", "2i", 0.1941, 0.6861, 0.5869], ["H", "2i", 0.0718, 0.0918, 0.7855], ["H", "2i", 0.1719, 0.4232, 0.7631], ["H", "2i", 0.2293, 0.1528, 0.1151], ["H", "2i", 0.2919, 0.4729, 0.9777], ["H", "2i", 0.3228, 0.8954, 0.7372], ["H", "2i", 0.383, 0.877, 0.3048], ["H", "2i", 0.4094, 0.2051, 0.5842], ["H", "2i", 0.4687, 0.4653, 0.7131], ["H", "2i", 0.4487, 0.7124, 0.0738], ["O", "2i", 0.1111, 0.5215, 0.2476], ["O", "2i", 0.2827, 0.0073, 0.9326], ["O", "2i", 0.3747, 0.3664, 0.3709], ["N", "2i", 0.3526, 0.3646, 0.7692]], "relaxed_in": "r²SCAN+rVV10", "starting_structure": "a measured one from the Crystallography Open Database"}, "values": {"electron_mass_mₑ": 3.9, "electron_masses_by_direction_mₑ": {"at 2° from b": 1.4, "at 8° from the normal to the bc plane": 22, "at 8° from the normal to the ab plane": "over 50"}, "electron_density_of_states_mass_mₑ": 7.2, "effective_density_of_conduction_states_at_300_K_per_cm3": 4.9e+20, "conduction_bottom_at": "zone-boundary point k = (0, 0.5, 0)", "distance_to_the_next_conduction_band_eV": 0.55, "hole_mass_mₑ": 5.3, "hole_masses_by_direction_mₑ": {"at 9° from a": 2.5, "at 13° from [11−1]": 6.4, "at 18° from [1−1−1]": "over 50"}, "hole_density_of_states_mass_mₑ": 8.4, "effective_density_of_valence_states_at_300_K_per_cm3": 6.1e+20, "valence_top_at": "zone-boundary point k = (0.5, 0, 0.5)", "distance_to_the_next_valence_band_eV": 0.0}, "ground_state": {"method": "r²SCAN+rVV10", "program": "dft", "energy_above_hull_meV_per_atom": 134, "magnetic_order": "none"}, "notes_on_the_results": {"notes": ["Electrons, whose edge lies at the zone-boundary point k = (0, 0.5, 0): 1.39 mₑ at 2° from b, 22.5 at 8° from the normal to the bc plane and 76 at 8° from the normal to the ab plane, with a harmonic mean of 3.85. Their density-of-states mass, with all bands and valleys, is 7.23 mₑ. At the edge's own wavevector, the next band lies 0.70 eV higher. Among the states within 0.1 eV of the edge, that vertical distance falls to about 0.55 eV.", "Holes, whose edge lies at the zone-boundary point k = (0.5, 0, 0.5): 2.46 mₑ at 9° from a, 6.38 at 13° from [11−1] and 250 at 18° from [1−1−1], with a harmonic mean of 5.28. Their density-of-states mass, with all bands and valleys, is 8.37 mₑ. At the edge's own wavevector, the next band lies 0.11 eV lower. Among the states within 0.1 eV of the edge, that vertical distance falls to zero.", "The remaining notes are on the crystal's structure and ground state.", "Its volume ends 8% smaller than in the measured structure from which it began. The calculation leaves out thermal and zero-point expansion.", "Another structure of this formula, in space group Pna2_1, made of separate C₆H₁₁O₂N and H₂O groups, lies 53 meV per atom below the crystal."], "on_the_method": {"known_error": "We have no test on crystals of molecules or on bands as narrow as its electrons' and holes', whose masses depend strongly on the functional, and whose real carriers often hop as small polarons."}}, "run_times": {"this_property": ["r²SCAN+rVV10 single point with band energies, 5 runs (46 atoms, 32 k-points): from 7 s (bands at 65 k-points) to 18 s (bands at 320 k-points) on 16 vCPUs, summing to 69 s.", "BoltzTraP2, band interpolation and Boltzmann transport (46 atoms, 5 bands, 412 irreducible k-points): 6 s on 4 vCPUs (AMD EPYC).", "Together these used 19 vCPU-minutes."]}}